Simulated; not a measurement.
{"formula": "Ca4SeS3", "space_group": "P2/c", "property": "elastic stiffness", "method": {"name": "r²SCAN, from the stresses under strains of about 1% with the atoms relaxed, at 0 K", "program": "dft", "known_error": "In our tests of r²SCAN on semiconductors and insulators without moments, the bulk modulus was typically 6% from the measured one (167 crystals), and the shear modulus 4%, mostly too high (57)."}, "notes": ["The constants are the independent ones, in Voigt's notation, with x along a and y in the plane of a and b.", "The first three moduli are a polycrystal's, as Hill's means of Reuss's and Voigt's bounds, and they give the sound speeds and the Debye temperature. The hydrostatic bulk modulus is a single crystal's, in the limit of zero pressure. The minimum conductivity is Cahill's estimate of what vibrations alone would carry in the same solid fully disordered, at high temperature, and isn't the crystal's.", "An elastically stable crystal can still have unstable vibrations.", "The remaining notes are on the crystal's structure and ground state.", "The gap in r²SCAN is typically 20 to 30% too narrow, by our tests."], "values": {"bulk_modulus_GPa": 58.8, "shear_modulus_GPa": 41.2, "young_modulus_GPa": 100, "poisson_ratio": 0.22, "elastically_stable": true, "elastic_constants_GPa": {"C11": 111, "C12": 29.4, "C13": 35.8, "C22": 111, "C23": 35.9, "C33": 105, "C44": 47.3, "C55": 47.4, "C66": 40.9, "C15": -9.2, "C25": 9.1, "C35": 0.0, "C46": 9.2}, "density_g_per_cm3": 2.92, "hydrostatic_bulk_modulus_GPa": 58.8, "bulk_modulus_bounds_GPa": [58.8, 58.8], "shear_modulus_bounds_GPa": [40.2, 42.2], "universal_anisotropy_index": 0.25, "bulk_over_shear_modulus": 1.43, "young_moduli_along_x_y_z_GPa": [93.5, 93.4, 86.4], "linear_compressibilities_along_x_y_z_per_TPa": [5.67, 5.67, 5.67], "longitudinal_sound_speed_km_per_s": 6.24, "transverse_sound_speed_km_per_s": 3.76, "mean_sound_speed_km_per_s": 4.15, "debye_temperature_K": 430, "minimum_lattice_thermal_conductivity_W_per_m_K": 0.92}, "structure": {"cell": {"a": 7.05, "b": 8.143, "c": 7.049, "beta": 109.48}, "sites": [["Ca", "4g", 0.2513, 0.121, 0.0043], ["Ca", "4g", 0.2573, 0.3709, 0.4987], ["Se", "2e", 0, 0.6257, 0.25], ["S", "2e", 0, 0.1239, 0.25], ["S", "2f", 0.5, 0.3738, 0.25], ["S", "2f", 0.5, 0.8761, 0.25]], "relaxed_in": "r²SCAN", "starting_structure": "a calculated one from the Alexandria database"}, "ground_state": {"method": "r²SCAN", "program": "dft", "energy_above_hull_meV_per_atom": 7, "magnetic_order": "none"}, "run_times": {"this_property": ["r²SCAN relaxation in a fixed cell for the elastic constants, 8 runs (16 atoms, 48 k-points): from 11 s to 16 s (both of those: 3 steps) on 16 vCPUs (AMD EPYC), summing to 1.8 min."]}}